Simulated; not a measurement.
{"series": "Wet etching by HF, with 2 further water molecules: M(OH)₂ with two M′H₃ groups, one of which leaves", "what_changes": "the elements M and M′", "about": "These values are gathered from the members' own records, and the series may have further members that aren't given here. A pair of members is compared in the methods that have both. The methods disagree on it if two put it in opposite orders, each by more than any stated margin, and it's otherwise too close to tell if one is within that margin. Signs are counted likewise. A percentage is null where the mean size is within the margin. Agreement between methods doesn't show that they're right.", "quantities": [{"quantity": "the free-energy barrier at 25 °C, in kJ/mol, as the largest rise from the separate reactants, their complex or an intermediate", "methods_and_checks": ["Each cluster is a free molecule, whose name gives the bond that breaks after a dash, or as atoms 1 and 2 of its SMILES, and one step's rate isn't a film's etch rate. The functionals' values are def2-TZVPD single points by PySCF 2.15.1, in SMD water unless another continuum is named, on B3LYP-D4's structures, which a learned potential proposed, and with B3LYP-D4's vibrations. Any CCSD(T) is Psi4 1.11's DLPNO, with MP2's correction to the basis limit and ωB97M-V's solvation. The separate reactants are the cluster alone, and the etchant with its waters, each at 1 mol/L but for water, which is pure. Every method's barrier is along the path whose top is the lowest found by ωB97M-V, though it may start from a minimum beside that path, and every method's highest free energy is on that same path, which needn't be the lowest by the other methods. These calculations missed their check against measurements. ωB97M-V's barriers are 13 kJ/mol (17%) off on average for molecules in water, and order 49 of 53 clearly different pairs rightly, but its differences are about as far off as the measured ones are large. Against films' etch rates it's 27 kJ/mol (30%) off for Si, Ge and their compounds, and 44 (54%) too low for metals' oxides. It orders only 24 of 35 clear pairs of films rightly, and wrongly makes nitride faster than silica in dilute HF, and Ge slower than Si in H₂O₂."], "members": [{"member": "Si(SiH₃)(OH)₂–SiH₃", "note": "Associative.", "ωB97M-V": 78.7, "PBE0-D3(BJ)": 82.4, "r²SCAN-D4": 73.2, "LC-ωPBE-D3(BJ)": 99.7, "CCSD(T)": 92.5, "ωB97M-V in C-PCM": 92.1}, {"member": "Si(GeH₃)(OH)₂–GeH₃", "note": "Associative.", "ωB97M-V": 63.9, "PBE0-D3(BJ)": 68.0, "r²SCAN-D4": 56.7, "LC-ωPBE-D3(BJ)": 86.8, "ωB97M-V in C-PCM": 75.4}, {"member": "Ge(SiH₃)(OH)₂–SiH₃", "note": "Direct.", "ωB97M-V": 157.8, "PBE0-D3(BJ)": 157.2, "r²SCAN-D4": 148.2, "LC-ωPBE-D3(BJ)": 174.0, "ωB97M-V in C-PCM": 171.1}, {"member": "Ge(GeH₃)(OH)₂–GeH₃", "note": "Direct.", "ωB97M-V": 137.7, "PBE0-D3(BJ)": 139.3, "r²SCAN-D4": 127.1, "LC-ωPBE-D3(BJ)": 157.1, "ωB97M-V in C-PCM": 149.8}], "agreement": {"margin": 4.0, "all methods": {"on_each_member's_sign": {"agree": 4, "disagree": 0}, "on_each_pair's_order": {"agree": 6, "disagree": 0}}, "PBE0-D3(BJ) against ωB97M-V": {"on_each_member's_sign": {"agree": 4, "disagree": 0}, "on_each_pair's_order": {"agree": 6, "disagree": 0}, "mean_difference": 2.2, "mean_absolute_difference_as_percent_of_the_mean_size": 2.3, "mean_absolute_difference_in_changes_between_members_as_percent_of_their_mean_size": 4.8}, "r²SCAN-D4 against ωB97M-V": {"on_each_member's_sign": {"agree": 4, "disagree": 0}, "on_each_pair's_order": {"agree": 6, "disagree": 0}, "mean_difference": -8.23, "mean_absolute_difference_as_percent_of_the_mean_size": 7.5, "mean_absolute_difference_in_changes_between_members_as_percent_of_their_mean_size": 5.2}, "LC-ωPBE-D3(BJ) against ωB97M-V": {"on_each_member's_sign": {"agree": 4, "disagree": 0}, "on_each_pair's_order": {"agree": 6, "disagree": 0}, "mean_difference": 19.9, "mean_absolute_difference_as_percent_of_the_mean_size": 18.1, "mean_absolute_difference_in_changes_between_members_as_percent_of_their_mean_size": 6.4}, "ωB97M-V in C-PCM against ωB97M-V": {"on_each_member's_sign": {"agree": 4, "disagree": 0}, "on_each_pair's_order": {"agree": 6, "disagree": 0}, "mean_difference": 12.6, "mean_absolute_difference_as_percent_of_the_mean_size": 11.5, "mean_absolute_difference_in_changes_between_members_as_percent_of_their_mean_size": 2.0}}}, {"quantity": "the path's highest free energy above the separate reactants at 25 °C, in kJ/mol", "methods_and_checks": ["Each cluster is a free molecule, whose name gives the bond that breaks after a dash, or as atoms 1 and 2 of its SMILES, and one step's rate isn't a film's etch rate. The functionals' values are def2-TZVPD single points by PySCF 2.15.1, in SMD water unless another continuum is named, on B3LYP-D4's structures, which a learned potential proposed, and with B3LYP-D4's vibrations. Any CCSD(T) is Psi4 1.11's DLPNO, with MP2's correction to the basis limit and ωB97M-V's solvation. The separate reactants are the cluster alone, and the etchant with its waters, each at 1 mol/L but for water, which is pure. Every method's barrier is along the path whose top is the lowest found by ωB97M-V, though it may start from a minimum beside that path, and every method's highest free energy is on that same path, which needn't be the lowest by the other methods. These calculations missed their check against measurements. ωB97M-V's barriers are 13 kJ/mol (17%) off on average for molecules in water, and order 49 of 53 clearly different pairs rightly, but its differences are about as far off as the measured ones are large. Against films' etch rates it's 27 kJ/mol (30%) off for Si, Ge and their compounds, and 44 (54%) too low for metals' oxides. It orders only 24 of 35 clear pairs of films rightly, and wrongly makes nitride faster than silica in dilute HF, and Ge slower than Si in H₂O₂."], "members": [{"member": "Si(SiH₃)(OH)₂–SiH₃", "ωB97M-V": 78.7, "PBE0-D3(BJ)": 82.4, "r²SCAN-D4": 73.2, "LC-ωPBE-D3(BJ)": 99.7, "CCSD(T)": 92.5, "ωB97M-V in C-PCM": 92.1}, {"member": "Si(GeH₃)(OH)₂–GeH₃", "ωB97M-V": 63.9, "PBE0-D3(BJ)": 68.0, "r²SCAN-D4": 56.7, "LC-ωPBE-D3(BJ)": 86.8, "ωB97M-V in C-PCM": 75.4}, {"member": "Ge(SiH₃)(OH)₂–SiH₃", "ωB97M-V": 157.8, "PBE0-D3(BJ)": 157.2, "r²SCAN-D4": 148.2, "LC-ωPBE-D3(BJ)": 174.0, "ωB97M-V in C-PCM": 171.1}, {"member": "Ge(GeH₃)(OH)₂–GeH₃", "ωB97M-V": 137.7, "PBE0-D3(BJ)": 139.3, "r²SCAN-D4": 127.1, "LC-ωPBE-D3(BJ)": 157.1, "ωB97M-V in C-PCM": 149.8}], "agreement": {"margin": 4.0, "all methods": {"on_each_member's_sign": {"agree": 4, "disagree": 0}, "on_each_pair's_order": {"agree": 6, "disagree": 0}}, "PBE0-D3(BJ) against ωB97M-V": {"on_each_member's_sign": {"agree": 4, "disagree": 0}, "on_each_pair's_order": {"agree": 6, "disagree": 0}, "mean_difference": 2.2, "mean_absolute_difference_as_percent_of_the_mean_size": 2.3, "mean_absolute_difference_in_changes_between_members_as_percent_of_their_mean_size": 4.8}, "r²SCAN-D4 against ωB97M-V": {"on_each_member's_sign": {"agree": 4, "disagree": 0}, "on_each_pair's_order": {"agree": 6, "disagree": 0}, "mean_difference": -8.23, "mean_absolute_difference_as_percent_of_the_mean_size": 7.5, "mean_absolute_difference_in_changes_between_members_as_percent_of_their_mean_size": 5.2}, "LC-ωPBE-D3(BJ) against ωB97M-V": {"on_each_member's_sign": {"agree": 4, "disagree": 0}, "on_each_pair's_order": {"agree": 6, "disagree": 0}, "mean_difference": 19.9, "mean_absolute_difference_as_percent_of_the_mean_size": 18.1, "mean_absolute_difference_in_changes_between_members_as_percent_of_their_mean_size": 6.4}, "ωB97M-V in C-PCM against ωB97M-V": {"on_each_member's_sign": {"agree": 4, "disagree": 0}, "on_each_pair's_order": {"agree": 6, "disagree": 0}, "mean_difference": 12.6, "mean_absolute_difference_as_percent_of_the_mean_size": 11.5, "mean_absolute_difference_in_changes_between_members_as_percent_of_their_mean_size": 2.0}}}, {"quantity": "the free energy of the whole reaction with the neutral reagent, between separate molecules with no explicit water at 25 °C, in kJ/mol", "methods_and_checks": ["Each cluster is a free molecule, whose name gives the bond that breaks after a dash, or as atoms 1 and 2 of its SMILES, and one step's rate isn't a film's etch rate. The functionals' values are def2-TZVPD single points by PySCF 2.15.1, in SMD water unless another continuum is named, on B3LYP-D4's structures, which a learned potential proposed, and with B3LYP-D4's vibrations. Any CCSD(T) is Psi4 1.11's DLPNO, with MP2's correction to the basis limit and ωB97M-V's solvation. The separate reactants are the cluster alone, and the etchant with its waters, each at 1 mol/L but for water, which is pure.", "Against eight measured equilibria, ωB97M-V's net reactions are 28 kJ/mol (109%) too favourable for the four in which HF replaces a borate's OH, and 6 (47%) off on average for the rest.", "Against the NBS tables (Wagman et al., J. Phys. Chem. Ref. Data 11, Suppl. 2, 1982), ωB97M-V in SMD hydrates a lone HF 14 kJ/mol (43%) too weakly, and a water 4 kJ/mol (16%) too strongly, which by itself makes the side with HF too high."], "members": [{"member": "Si(SiH₃)(OH)₂–SiH₃", "ωB97M-V": -163.4, "PBE0-D3(BJ)": -140.1, "r²SCAN-D4": -158.7, "LC-ωPBE-D3(BJ)": -147.7, "CCSD(T)": -158.3, "ωB97M-V in C-PCM": -165.0}, {"member": "Si(GeH₃)(OH)₂–GeH₃", "ωB97M-V": -146.1, "PBE0-D3(BJ)": -128.3, "r²SCAN-D4": -145.7, "LC-ωPBE-D3(BJ)": -135.7, "CCSD(T)": -141.7, "ωB97M-V in C-PCM": -146.4}, {"member": "Ge(SiH₃)(OH)₂–SiH₃", "ωB97M-V": -73.9, "PBE0-D3(BJ)": -56.6, "r²SCAN-D4": -72.8, "LC-ωPBE-D3(BJ)": -64.5, "CCSD(T)": -65.0, "ωB97M-V in C-PCM": -73.4}, {"member": "Ge(GeH₃)(OH)₂–GeH₃", "ωB97M-V": -57.6, "PBE0-D3(BJ)": -43.6, "r²SCAN-D4": -58.6, "LC-ωPBE-D3(BJ)": -52.6, "CCSD(T)": -48.6, "ωB97M-V in C-PCM": -55.9}], "agreement": {"margin": 4.0, "all methods": {"on_each_member's_sign": {"agree": 4, "disagree": 0}, "on_each_pair's_order": {"agree": 6, "disagree": 0}}, "PBE0-D3(BJ) against ωB97M-V": {"on_each_member's_sign": {"agree": 4, "disagree": 0}, "on_each_pair's_order": {"agree": 6, "disagree": 0}, "mean_difference": 18.1, "mean_absolute_difference_as_percent_of_the_mean_size": 16.4, "mean_absolute_difference_in_changes_between_members_as_percent_of_their_mean_size": 7.3}, "r²SCAN-D4 against ωB97M-V": {"on_each_member's_sign": {"agree": 4, "disagree": 0}, "on_each_pair's_order": {"agree": 6, "disagree": 0}, "mean_difference": 1.3, "mean_absolute_difference_as_percent_of_the_mean_size": 1.6, "mean_absolute_difference_in_changes_between_members_as_percent_of_their_mean_size": 4.6}, "LC-ωPBE-D3(BJ) against ωB97M-V": {"on_each_member's_sign": {"agree": 4, "disagree": 0}, "on_each_pair's_order": {"agree": 6, "disagree": 0}, "mean_difference": 10.1, "mean_absolute_difference_as_percent_of_the_mean_size": 9.2, "mean_absolute_difference_in_changes_between_members_as_percent_of_their_mean_size": 8.5}, "CCSD(T) against ωB97M-V": {"on_each_member's_sign": {"agree": 4, "disagree": 0}, "on_each_pair's_order": {"agree": 6, "disagree": 0}, "mean_difference": 6.85, "mean_absolute_difference_as_percent_of_the_mean_size": 6.2, "mean_absolute_difference_in_changes_between_members_as_percent_of_their_mean_size": 4.5}, "ωB97M-V in C-PCM against ωB97M-V": {"on_each_member's_sign": {"agree": 4, "disagree": 0}, "on_each_pair's_order": {"agree": 6, "disagree": 0}, "mean_difference": 0.075, "mean_absolute_difference_as_percent_of_the_mean_size": 0.9, "mean_absolute_difference_in_changes_between_members_as_percent_of_their_mean_size": 2.7}}}]}